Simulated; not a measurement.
{"formula": "Ag2MnAlTe4", "space_group": "I-4", "property": "magnetic moments under pressure", "method": {"name": "r²SCAN+rVV10, from cells of slightly less and more volume with the shape and atoms relaxed, at 0 K", "program": "dft", "known_error": "In our tests of r²SCAN on three strongly magnetic metals, the net moment's fall with pressure was within 12% of the measured one in two of them, but three times too small in YFe₂, and in 29 crystals whose d ln m/d ln V was 1 or more, another meta-GGA found no magnetic order in half, and typically differed by a factor of two in the rest."}, "notes": ["The values leave out spin–orbit coupling.", "The remaining notes are on the crystal's structure and ground state.", "r²SCAN+rVV10 can give a metal moments that are too large, or that the real one lacks, and can choose the wrong order."], "caution": "The crystal's structure or ground state is in some doubt; see the notes after the results.", "values": {"log_moment_slope_with_log_volume": 0.5, "hydrostatic_bulk_modulus_GPa": 47.5}, "structure": {"cell": {"a": 6.258, "c": 12.381}, "sites": [["Ag", "2a", 0, 0, 0], ["Ag", "2c", 0, 0.5, 0.25], ["Mn", "2b", 0, 0, 0.5], ["Al", "2d", 0, 0.5, 0.75], ["Te", "8g", 0.2346, 0.2539, 0.6265]], "relaxed_in": "r²SCAN+rVV10", "starting_structure": "a calculated one from the Alexandria database"}, "ground_state": {"method": "r²SCAN+rVV10", "program": "dft", "energy_above_hull_meV_per_atom": 51, "magnetic_order": "ferromagnetic"}, "notes_on_the_results": {"notes": ["With 2% less and more volume (steps of 0.02 in ln V), and the shape and atoms relaxed, in the same magnetic order, the pressure changes by +1.00 and −0.90 GPa, which is a bulk modulus of 47.5 GPa. Each 1% of volume changes a by 0.35% and c by 0.30%.", "The integral of the spin density's size, which is 0.65 μB per atom, changes by −1.01% when squeezed and by +1.00% when stretched, so d ln m/d ln V is 0.50. The net moment doesn't change.", "The remaining notes are on the crystal's structure and ground state.", "The Mn ions lie on a symmetry axis and, by a rough count from the net moment, may have their d level partly filled. Uniform strains that split it led to no clearly lower state, but no run started from a Jahn–Teller distortion that alternates from ion to ion. So r²SCAN+rVV10 could have missed a gap that needs such a distortion, or an order of the orbitals or charges."]}, "run_times": {"this_property": ["r²SCAN+rVV10 relaxation in a fixed cell, 5 runs (8 atoms, 432 k-points, spin-polarised): from 29 s (1 step) to 52 s (3 steps) on 16 vCPUs (AMD EPYC), summing to 3.2 min."]}}